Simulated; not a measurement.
{"material": "amorphous Si₃N₄", "defect": "Si in place of N", "method": "These results are calculated by density functional theory, in the hybrid HSE06 unless a key names another functional. The film is modelled by 6 periodic cells, with no surface, which were chosen from 32 for a low energy, a wide gap and few dangling bonds. First learned NEP potentials quenched them from the melt at about 20 K/ps and a chosen density, with springs against gas molecules, and the learned PET-MAD-S 1.6 annealed those. r²SCAN then aged each by keeping whichever of over 100 local disturbances lowered it, and r²SCAN+rVV10 relaxed it to zero stress. Plain r²SCAN then relaxed its atoms once more. Each site is a random N atom of a cell. The film only relaxes about the defect, and isn't melted or annealed with it, so an impurity that was there during growth may be bonded otherwise. Our plane-wave PAW DFT code relaxed each charge at fixed volume and spin, first in r²SCAN (500 eV) from distorted starts and from the neighbouring charges' structures, and then in HSE06 (450 eV) from the best of those, at Γ. Spin–orbit coupling and zero-point motion are left out. Charged cells have Kumagai and Oba's correction, and vertical levels that of Gake et al., both in our own code, with the film's dielectric constants from perturbation theory in r²SCAN, at Γ in one to three of its cells.", "known_error": "In our tests, mostly on vacancies, H and main-group guests in oxides and nitrides, a site's thermodynamic level in HSE06 moved by 0.05 eV in VASP at the same structures (root mean square), by 0.2 in a cell four times as large, and by 0.2 with 60% more starts, which moved a mean of six sites by 0.1. Most hardly moved, and a few by 1 eV or more. Those starts moved HSE06's vertical levels by 0.4 eV, and formation energies in both HSE06 and r²SCAN by 0.2, apart from two sites in Si₃N₄. Where we compared them, HSE06's gaps of such cells lay from about 1.5 eV under measured ones (SiO₂ and AlN) to about 1 over (Nb₂O₅), so whether a level near an edge is in a real film's gap isn't settled.", "check_against_measurements": "We found no measured level of an identified defect in an amorphous nitride. In HSE06, eleven vertical levels in amorphous oxides were 0.9 eV from measured absorption, photoemission and detrapping energies (root mean square), which misses our bar of 0.6, though an absorption also has the attraction that these leave out. The error in a change was 1.2 eV, against 2.1 for predicting none. HSE06's thermodynamic levels in two silicate glasses failed against redox potentials in melts: under 80% of pairs were in order, and changes were worse than predicting none. A melt compensates each charge and these cells don't, and the errors follow the defect's charge, by about 1 eV for each unit.", "warnings": ["Some of these results are doubtful; see the notes after them."], "definitions": "A level is the Fermi level at which two relaxed charges are equal in energy, whatever barrier lies between them. A vertical level keeps the atoms of its first charge, and has no attraction between electron and hole. Each method's edges are its own highest filled and lowest empty levels of the same cell with nothing added. They can be tail states, and they and the film's own traps can lie on the miscoordinated atoms that a fast quench leaves. U is the level at which a charge gains an electron less that at which it loses one. It is given only at sites where every carrier is on or beside the defect, so its mean needn't be the difference of the mean levels. A carrier counts as spread if under about half of it lies in a sphere of 15 atoms' volume. So small a cell can't hold a shallow, hydrogen-like state. A state with no unpaired electron is spin-restricted. Each method has its own state of each charge, which is the lowest that it found, except that one with a spread carrier has to be 0.7 eV lower to count, and one with a carrier trapped elsewhere 0.5 eV. Charges that weren't tried can be lower, as the film itself can trap further carriers. A bond is any contact within 0.45 Å of the covalent radii's sum that no third atom bridges at over 80°. Formation energies have the Fermi level at the method's own valence edge, and exchange atoms with Si and N₂ molecules. They leave out what the glass itself gained, where undoing the defect shows a gain.", "charges_tried": ["+2", "+1", "0", "−1"], "sites": 6, "levels": [{"charges": "+2/+1", "above_valence_edge_in_hse06_ev": {"mean": 0.53, "standard_deviation": 0.65, "sites": 6}, "below_conduction_edge_in_hse06_ev": {"mean": 3.68, "standard_deviation": 0.7, "sites": 6}, "above_valence_edge_by_site_in_hse06_ev": [-0.37, 1.36, -0.1, 0.92, 0.58, 0.77], "above_valence_edge_where_all_carriers_are_on_or_beside_the_defect_in_hse06_ev": {"mean": 0.48, "standard_deviation": 0.71, "sites": 5}, "above_valence_edge_in_r2scan_ev": {"mean": 0.01, "standard_deviation": 0.61, "sites": 6}, "notes_on_hse06": ["At 2 of the 6 sites it lies below the valence edge, so charge +2 is at best metastable.", "At 1 of the 6 sites a carrier lies mainly on the film's atoms beyond the defect's first neighbours at charge +2 and +1, in a trap that the film has anyway or that the defect made."]}, {"charges": "+1/0", "above_valence_edge_in_hse06_ev": {"mean": 2.36, "standard_deviation": 0.63, "sites": 6}, "below_conduction_edge_in_hse06_ev": {"mean": 1.85, "standard_deviation": 0.61, "sites": 6}, "above_valence_edge_by_site_in_hse06_ev": [1.79, 2.77, 2.51, 2.8, 2.91, 1.38], "above_valence_edge_where_all_carriers_are_on_or_beside_the_defect_in_hse06_ev": {"mean": 2.55, "standard_deviation": 0.45, "sites": 5}, "above_valence_edge_in_r2scan_ev": {"mean": 1.67, "standard_deviation": 0.61, "sites": 6}, "notes_on_hse06": ["At 2 of the 6 sites the spin changes on the atoms beside the Si, and hardly on the Si itself.", "At 1 of the 6 sites a carrier lies mainly on the film's atoms beyond the defect's first neighbours at charge +1 and 0, in a trap that the film has anyway or that the defect made."]}, {"charges": "0/−1", "above_valence_edge_in_hse06_ev": {"mean": 2.06, "standard_deviation": 0.61, "sites": 6}, "below_conduction_edge_in_hse06_ev": {"mean": 2.15, "standard_deviation": 0.7, "sites": 6}, "above_valence_edge_by_site_in_hse06_ev": [1.44, 2.24, 1.32, 2.55, 2.86, 1.97], "above_valence_edge_where_all_carriers_are_on_or_beside_the_defect_in_hse06_ev": {"mean": 2.08, "standard_deviation": 0.68, "sites": 5}, "above_valence_edge_in_r2scan_ev": {"mean": 1.47, "standard_deviation": 0.61, "sites": 6}, "notes_on_hse06": ["At 2 of the 6 sites the spin changes on the atoms beside the Si, and hardly on the Si itself.", "At 1 of the 6 sites a carrier lies mainly on the film's atoms beyond the defect's first neighbours at charge 0 and −1, in a trap that the film has anyway or that the defect made."]}, {"charges": "+1/−1", "above_valence_edge_in_hse06_ev": {"mean": 2.21, "standard_deviation": 0.55, "sites": 6}, "below_conduction_edge_in_hse06_ev": {"mean": 2.0, "standard_deviation": 0.58, "sites": 6}, "above_valence_edge_by_site_in_hse06_ev": [1.61, 2.51, 1.92, 2.67, 2.89, 1.67], "above_valence_edge_where_all_carriers_are_on_or_beside_the_defect_in_hse06_ev": {"mean": 2.32, "standard_deviation": 0.53, "sites": 5}, "above_valence_edge_in_r2scan_ev": {"mean": 1.57, "standard_deviation": 0.54, "sites": 6}, "notes_on_hse06": ["At 1 of the 6 sites a carrier lies mainly on the film's atoms beyond the defect's first neighbours at charge +1 and −1, in a trap that the film has anyway or that the defect made."]}], "vertical_levels": [{"from_charge": "+2", "to_charge": "+1", "above_valence_edge_in_hse06_ev": {"mean": 1.42, "standard_deviation": 1.0, "sites": 4}, "below_conduction_edge_in_hse06_ev": {"mean": 2.89, "standard_deviation": 1.03, "sites": 4}, "above_valence_edge_by_site_in_hse06_ev": [0.41, 2.26, 0.7, 2.31, null, null], "notes_on_hse06": ["At 2 of the 6 sites there is no value, as a carrier lay away from the defect, the orbital nearest the gap wasn't the defect's, the changed state wasn't found on it, or a calculation failed. The mean leaves such sites out."]}, {"from_charge": "+1", "to_charge": "+2", "above_valence_edge_in_hse06_ev": {"mean": 0.12, "standard_deviation": 0.51, "sites": 2}, "below_conduction_edge_in_hse06_ev": {"mean": 4.19, "standard_deviation": 0.27, "sites": 2}, "above_valence_edge_by_site_in_hse06_ev": [null, 0.48, null, -0.24, null, null], "notes_on_hse06": ["At 4 of the 6 sites there is no value, as a carrier lay away from the defect, the orbital nearest the gap wasn't the defect's, the changed state wasn't found on it, or a calculation failed. The mean leaves such sites out.", "At 1 of the 6 sites it lies within the valence band."]}, {"from_charge": "+1", "to_charge": "0", "above_valence_edge_in_hse06_ev": {"mean": 3.69, "standard_deviation": 0.07, "sites": 2}, "below_conduction_edge_in_hse06_ev": {"mean": 0.45, "standard_deviation": 0.01, "sites": 2}, "above_valence_edge_by_site_in_hse06_ev": [null, null, 3.74, null, 3.65, null], "notes_on_hse06": ["At 4 of the 6 sites there is no value, as a carrier lay away from the defect, the orbital nearest the gap wasn't the defect's, the changed state wasn't found on it, or a calculation failed. The mean leaves such sites out."]}, {"from_charge": "0", "to_charge": "+1", "above_valence_edge_in_hse06_ev": {"mean": 1.12, "standard_deviation": 0.43, "sites": 4}, "below_conduction_edge_in_hse06_ev": {"mean": 3.09, "standard_deviation": 0.54, "sites": 4}, "above_valence_edge_by_site_in_hse06_ev": [0.82, null, 0.7, 1.38, 1.59, null], "notes_on_hse06": ["At 2 of the 6 sites there is no value, as a carrier lay away from the defect, the orbital nearest the gap wasn't the defect's, the changed state wasn't found on it, or a calculation failed. The mean leaves such sites out."]}, {"from_charge": "0", "to_charge": "−1", "above_valence_edge_in_hse06_ev": {"mean": 3.48, "standard_deviation": 0.46, "sites": 4}, "below_conduction_edge_in_hse06_ev": {"mean": 0.73, "standard_deviation": 0.59, "sites": 4}, "above_valence_edge_by_site_in_hse06_ev": [3.05, null, 3.15, 3.72, 4.02, null], "notes_on_hse06": ["At 2 of the 6 sites there is no value, as a carrier lay away from the defect, the orbital nearest the gap wasn't the defect's, the changed state wasn't found on it, or a calculation failed. The mean leaves such sites out."]}, {"from_charge": "−1", "to_charge": "0", "above_valence_edge_in_hse06_ev": {"mean": 1.02, "standard_deviation": 0.57, "sites": 5}, "below_conduction_edge_in_hse06_ev": {"mean": 3.25, "standard_deviation": 0.61, "sites": 5}, "above_valence_edge_by_site_in_hse06_ev": [0.5, 1.5, 0.35, 1.17, 1.6, null], "notes_on_hse06": ["At 1 of the 6 sites there is no value, as a carrier lay away from the defect, the orbital nearest the gap wasn't the defect's, the changed state wasn't found on it, or a calculation failed. The mean leaves such sites out."]}], "u_by_charge_in_hse06_ev": {"+1": {"mean": 2.07, "standard_deviation": 0.46, "sites": 5}, "0": {"mean": -0.47, "standard_deviation": 0.44, "sites": 5}}, "states_in_hse06": [{"charge": "+2", "sites_by_where_its_carriers_lie": {"on or beside the defect": 5, "some trapped elsewhere in the film": 1}, "sites_where_it_is_the_lowest_of_the_charges_tried_somewhere_in_the_gap": 4, "sites_by_unpaired_electrons": {"1": 6}, "sites_by_element_with_most_spin": {"Si": 6}, "sites_with_a_new_bond_between_anions": {"N–Si": 6}, "the_guests_spin_and_bonds_are_of": "the 5 of these sites with no carrier elsewhere", "spin_on_the_added_Si_where_the_state_has_unpaired_electrons": {"mean": 0.37, "standard_deviation": 0.11, "sites": 5}, "bonds_of_the_added_Si": {"Si": {"mean_number": 2.2, "mean_length_angstrom": 2.29}, "N": {"mean_number": 1.2, "mean_length_angstrom": 1.84}}, "formation_energy_in_r2scan_ev": {"mean": 4.29, "standard_deviation": 1.11, "sites": 6}}, {"charge": "+1", "sites_by_where_its_carriers_lie": {"on or beside the defect": 5, "some trapped elsewhere in the film": 1}, "sites_where_it_is_the_lowest_of_the_charges_tried_somewhere_in_the_gap": 6, "sites_by_unpaired_electrons": {"0": 6}, "sites_with_a_new_bond_between_anions": {"N–Si": 6}, "the_guests_spin_and_bonds_are_of": "the 5 of these sites with no carrier elsewhere", "bonds_of_the_added_Si": {"Si": {"mean_number": 2.6, "mean_length_angstrom": 2.25}, "N": {"mean_number": 1.2, "mean_length_angstrom": 1.9}}, "formation_energy_in_r2scan_ev": {"mean": 4.3, "standard_deviation": 0.92, "sites": 6}}, {"charge": "0", "sites_by_where_its_carriers_lie": {"on or beside the defect": 5, "some trapped elsewhere in the film": 1}, "sites_where_it_is_the_lowest_of_the_charges_tried_somewhere_in_the_gap": 1, "sites_by_unpaired_electrons": {"1": 6}, "sites_by_element_with_most_spin": {"Si": 6}, "sites_with_a_new_bond_between_anions": {"N–Si": 4}, "the_guests_spin_and_bonds_are_of": "the 5 of these sites with no carrier elsewhere", "spin_on_the_added_Si_where_the_state_has_unpaired_electrons": {"mean": 0.32, "standard_deviation": 0.22, "sites": 5}, "bonds_of_the_added_Si": {"Si": {"mean_number": 3.2, "mean_length_angstrom": 2.28}, "N": {"mean_number": 0.6, "mean_length_angstrom": 1.82}}, "formation_energy_in_r2scan_ev": {"mean": 5.97, "standard_deviation": 0.72, "sites": 6}}, {"charge": "−1", "sites_by_where_its_carriers_lie": {"on or beside the defect": 5, "some trapped elsewhere in the film": 1}, "sites_where_it_is_the_lowest_of_the_charges_tried_somewhere_in_the_gap": 6, "sites_by_unpaired_electrons": {"0": 6}, "sites_with_a_new_bond_between_anions": {"N–Si": 3}, "the_guests_spin_and_bonds_are_of": "the 5 of these sites with no carrier elsewhere", "bonds_of_the_added_Si": {"Si": {"mean_number": 3.6, "mean_length_angstrom": 2.26}, "N": {"mean_number": 0.4, "mean_length_angstrom": 1.75}}, "formation_energy_in_r2scan_ev": {"mean": 7.44, "standard_deviation": 1.23, "sites": 6}}], "film": {"cells": 6, "atoms_in_a_cell": {"N": 64, "Si": 48}, "atoms_of_all_its_cells_by_number_of_bonds_in_r2scan": {"N": {"2": 9, "3": 355, "4": 20}, "Si": {"4": 277, "5": 11}}, "density_in_r2scan_rvv10_g_per_cm3": 3.07, "static_dielectric_constant_in_r2scan": 8.51, "electronic_dielectric_constant_in_r2scan": 4.21, "gap_in_hse06_ev": 4.21, "gap_in_r2scan_ev": 3.29, "cells_found_to_trap_one_hole_stably_with_nothing_added_in_hse06": "6 of 6", "level_of_that_hole_above_valence_edge_in_hse06_ev": {"mean": 0.37, "standard_deviation": 0.08, "sites": 6}, "cells_found_to_trap_one_electron_stably_with_nothing_added_in_hse06": "6 of 6", "level_of_that_electron_above_valence_edge_in_hse06_ev": {"mean": 3.05, "standard_deviation": 0.23, "sites": 6}}, "notes_on_the_results": {"warnings": ["In Si₃N₄, in both HSE06 and r²SCAN, a longer search lowered a few sites of defects in place of N by 2 eV or more, as the network rebonded about them, so these formation energies are the least settled."]}, "run_times": ["a batch of r²SCAN relaxations in our DFT code, 129 runs (112 atoms): 10 to 354 s each on 16 vCPUs (AMD EPYC, Intel Xeon).", "a batch of HSE06 relaxations in our DFT code, 38 runs (2 to 112 atoms): 13 to 291 s each on 16 vCPUs (AMD EPYC).", "a batch of HSE06 single points in our DFT code, 5 runs (112 atoms): 126 to 173 s each on 16 vCPUs (AMD EPYC)."]}